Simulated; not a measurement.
{"formula": "BaAuF6", "space_group": "C2/m", "property": "phonon spectrum", "method": {"name": "harmonic phonons by finite displacements in r²SCAN", "program": "Our DFT code for the forces and phonopy 4.13 for the dynamical matrices, with our own scripts for the force constants, their interpolation and the sums", "known_error": "In our tests of r²SCAN, 11 of 136 crystals with a measured structure had an imaginary mode, and in 7 crystals whose lowest mode was at 20i to 73i cm⁻¹, VASP's lay within 9 cm⁻¹ of it. Those tests had phonopy's usual interpolation, and not this one, which hasn't been tested against measurement. It's least sure for the softest sound waves, which it can make too stiff or too soft, above all in layers, chains or molecules."}, "notes": ["The force constants are from frozen waves at 6 distinct wavevectors, on a superlattice that is at least 10 Å across.", "The LO–TO splitting is from Born charges and ε∞ found by perturbation theory in our DFT code with PBEsol+U, on the crystal as relaxed in PBEsol+U, with a U of 2.5 eV on Au, so the longitudinal modes and the highest frequency are less sure than the rest.", "The optical frequencies at Γ are without the shift of the longitudinal modes.", "The zone's boundary is listed only where a wave doubles the cell.", "A negative frequency is an imaginary one.", "Wavevectors q are in the reciprocal axes of the conventional cell.", "The values leave out spin–orbit coupling.", "The remaining notes are on the crystal's structure and ground state.", "r²SCAN can choose the wrong magnetic order, or give one to a crystal that really has none."], "caution": "Some of these results are doubtful; see the notes after them.", "structure": {"cell": {"a": 8.297, "b": 5.627, "c": 6.051, "beta": 103.25}, "sites": [["Ba", "2a", 0, 0, 0], ["Au", "2d", 0, 0.5, 0.5], ["F", "4i", 0.3349, 0, 0.1541], ["F", "8j", 0.1068, 0.2563, 0.3619]], "relaxed_in": "r²SCAN", "starting_structure": "a calculated one from the Alexandria database"}, "values": {"has_imaginary_modes": true, "most_imaginary_frequency_cm-1": -87, "most_imaginary_at": "q = (0, 0, 1/2)", "highest_frequency_cm-1": 656, "optical_frequencies_at_gamma_cm-1": [-86, 26, 41, 108, 136, 145, 153, 176, 197, 234, 249, 250, 264, 273, 273, 298, 322, 523, 593, 596, 606], "highest_longitudinal_frequency_at_gamma_cm-1": 656, "frequencies_at_zone_boundary_cm-1": {"q = (0, 0, 1/2)": [-87, -30, 32, 35, 46, 95, 106, 118, 145, 153, 176, 191, 235, 252, 252, 262, 281, 286, 320, 346, 520, 590, 600, 630], "q = (1, 0, 1/2)": [-73, -65, 42, 43, 57, 92, 98, 132, 133, 154, 180, 193, 202, 205, 226, 244, 308, 310, 318, 336, 520, 593, 606, 632], "q = (1, 0, 0)": [-65, -5, 23, 48, 52, 65, 88, 128, 138, 161, 171, 193, 202, 216, 226, 241, 308, 319, 324, 332, 524, 596, 602, 616], "q = (1/2, 1/2, 0)": [-56, -32, 21, 42, 72, 90, 97, 127, 147, 153, 171, 187, 205, 234, 242, 266, 270, 313, 314, 334, 530, 588, 602, 634], "q = (1/2, 1/2, 1/2)": [-29, -26, 21, 40, 48, 91, 99, 112, 141, 160, 177, 180, 199, 238, 243, 263, 273, 310, 317, 326, 543, 590, 598, 614]}, "dispersion_cm-1": {"(ζ, 0, 0)": {"ζ = 0": [-86, 0, 0, 0, 26, 71, 108, 136, 145, 153, 196, 197, 234, 250, 250, 264, 273, 274, 322, 367, 523, 593, 596, 614], "ζ = 1/4*": [-82, 5, 8, 35, 38, 67, 102, 135, 148, 152, 189, 202, 231, 235, 247, 251, 279, 295, 319, 363, 523, 594, 597, 614], "ζ = 1/2*": [-74, -13, 14, 49, 57, 68, 88, 133, 148, 153, 181, 205, 213, 227, 230, 246, 295, 311, 314, 354, 522, 596, 600, 614], "ζ = 3/4*": [-67, -15, 20, 49, 52, 74, 84, 129, 142, 158, 174, 198, 204, 217, 227, 242, 305, 315, 320, 341, 523, 597, 602, 615], "ζ = 1": [-65, -5, 23, 48, 52, 65, 88, 128, 138, 161, 171, 193, 202, 216, 226, 241, 308, 319, 324, 332, 524, 596, 602, 616]}, "(0, ζ, 0)": {"ζ = 0": [-86, 0, 0, 0, 41, 94, 108, 135, 147, 153, 176, 197, 235, 249, 259, 264, 273, 273, 298, 322, 523, 593, 606, 652], "ζ = 1/4*": [-70, -17, 27, 31, 42, 90, 108, 135, 142, 154, 172, 195, 238, 239, 242, 248, 289, 290, 301, 322, 526, 591, 603, 650], "ζ = 1/2*": [-42, -22, 34, 47, 67, 75, 102, 130, 138, 158, 166, 197, 217, 224, 235, 241, 302, 305, 311, 324, 528, 588, 603, 641], "ζ = 3/4*": [-46, -25, 37, 39, 58, 78, 92, 125, 133, 167, 167, 198, 204, 210, 236, 237, 307, 315, 321, 328, 525, 588, 611, 621], "ζ = 1": [-65, -5, 23, 48, 52, 65, 88, 128, 138, 161, 171, 193, 202, 216, 226, 241, 308, 319, 324, 332, 524, 596, 602, 616]}, "(0, 0, ζ)": {"ζ = 0": [-86, 0, 0, 0, 26, 41, 108, 145, 149, 153, 183, 197, 234, 249, 250, 264, 273, 279, 322, 343, 523, 593, 596, 635], "ζ = 1/8*": [-86, 9, 13, 23, 29, 41, 108, 145, 145, 155, 181, 196, 234, 249, 250, 264, 275, 279, 322, 343, 523, 592, 596, 634], "ζ = 1/4*": [-87, -13, 18, 31, 40, 57, 108, 137, 145, 156, 178, 194, 235, 250, 250, 263, 279, 281, 321, 343, 522, 592, 598, 632], "ζ = 3/8*": [-87, -26, 27, 38, 41, 81, 107, 127, 145, 154, 177, 192, 235, 251, 251, 262, 281, 285, 320, 345, 520, 591, 599, 631], "ζ = 1/2": [-87, -30, 32, 35, 46, 95, 106, 118, 145, 153, 176, 191, 235, 252, 252, 262, 281, 286, 320, 346, 520, 590, 600, 630]}}, "density_of_states": {"bin_width_cm-1": 40, "percent_of_modes": [7, 8, 9, 10, 9, 10, 8, 11, 5, 0, 0, 0, 0, 4, 4, 8, 0], "percent_imaginary": 7.7}, "mean_frequency_cm-1": null, "zero_point_energy_meV_per_atom": null, "vibrational_entropy_J_per_K_mol_atoms": null, "isochoric_heat_capacity_J_per_K_mol_atoms": null}, "ground_state": {"method": "r²SCAN", "program": "our DFT code", "energy_above_hull_meV_per_atom": 113, "magnetic_order": "antiferromagnetic", "kind_of_order_is_decided_in_this_method": false}, "notes_on_the_results": {"notes": ["For the interpolation, each force constant, apart from the dipoles' part, which is summed by Ewald's method, is shared among its pair's periodic images, with weights that fall as the seventh power of their distance, and the shares are then adjusted to meet Born and Huang's conditions of rotational invariance and zero stress. That leaves the modes at the superlattice's own wavevectors as they were calculated.", "There are imaginary modes at 6 of the 6 wavevectors that were calculated. The lowest calculated mode is 87i cm⁻¹ at q = (0, 0, 1/2). It has 100% of its kinetic energy on F. F moves furthest. So the crystal would distort at 0 K, unless zero-point motion prevents it. Heat can make such a structure stable, which harmonic phonons can't show.", "The sums over the modes don't count as values, since they need every mode to be real. With every imaginary mode, which is 7.7% of all, taken as a real one of the same size, the sums over the zone give a mean frequency of 238 cm⁻¹, a zero-point energy of 44.2 meV per atom, and at 298 K an entropy of 32.6 and a heat capacity of 21.6 J/(K·mol of atoms). The lowest gap in the spectrum runs from 380 to 519 cm⁻¹.", "The forces are those of its calculated antiferromagnetic order at 0 K.", "The dispersion's lines are in the reciprocal axes of the conventional cell, and run from Γ up to the wave that doubles the primitive cell. A point with * is interpolated, which is least sure for the lowest branches, and can make a real mode imaginary, or an imaginary one real. At ζ = 0 the longitudinal modes have their shift for that direction.", "The remaining notes are on the crystal's structure and ground state.", "The crystal's relaxation moved far from the starting structure.", "Another structure of this formula, one from OQMD in space group P-1, lies 90 meV per atom below the crystal.", "The magnetic order is undecided, since the lowest states are too close to rank with confidence.", "The gap depends on the order: in r²SCAN and on the same k-points, another state, with a net moment of 1.0 μB per formula unit, has a gap that is 0.16 eV narrower.", "Without a U, the gap in r²SCAN of a compound with moments on an open d shell can be several times too narrow."]}, "run_times": {"this_property": ["Our DFT code, r²SCAN single point, 69 runs (spin-polarised): from 11 s (16 atoms, 96 k-points) to 1.9 min (32 atoms, 48 k-points) on 16 vCPUs, summing to 61 min.", "Our DFT code, PBEsol+U single point, 4 runs (16 atoms, spin-polarised): from 14 s (18 k-points, light settings) to 25 s (36 k-points) on 4 vCPUs (Intel Xeon), summing to 75 s.", "Our DFT code, PBEsol+U single point, 2 runs (16 atoms, spin-polarised): 16 s (120 k-points) and 26 s (144 k-points) on 16 vCPUs (Intel Xeon).", "Our DFT code, PBEsol+U search for the lowest filling of the orbitals, 2 runs (16 atoms, 9 k-points, spin-polarised, light settings): 11 to 14 s each on 4 vCPUs (Intel Xeon).", "Our DFT code, PBEsol+U relaxation, 2 runs (16 atoms, spin-polarised): 16 s (64 k-points, 2 steps) and 21 s (36 k-points, 15 steps) on 16 vCPUs (Intel Xeon).", "Our DFT code, PBEsol+U single point with band energies, 3 runs (16 atoms, 120 k-points, spin-polarised): from 16 s (bands at 130 k-points) to 31 s (bands at 60 k-points) on 16 vCPUs, summing to 69 s.", "Our DFT code, PBEsol+U DFPT permittivity and Born charges with their ground state (16 atoms, 72 k-points, further k-points of its own for the field's response, spin-polarised): 2.1 min on 16 vCPUs (Intel Xeon).", "phonopy, phonon spectrum and thermal properties from given force constants (8 atoms): 2 s on 4 vCPUs (Intel Xeon).", "phonopy, phonon spectrum and thermal properties from given force constants (8 atoms): 16 s on 1 vCPU (Intel Xeon).", "phonopy, phonon density of states from given force constants (8 atoms): 6 s on 1 vCPU (Intel Xeon).", "phonopy, phonon dispersion from given force constants (8 atoms): 1 s on 1 vCPU (Intel Xeon).", "Together these used 18 vCPU-hours."]}}